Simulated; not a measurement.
{"formula": "Ca3RhAs2", "space_group": "Pnma", "property": "plasma frequency and Fermi velocity", "method": {"name": "r²SCAN", "program": "The DFT code and BoltzTraP2 26.3.1", "known_error": "In our tests on 28 metals, its plasma frequencies missed the measured ones by 13% in the median and were mostly too high, most of all in the magnets Fe and FeSn, at 1.7 and 2.6 times the measured."}, "notes": ["BoltzTraP2 interpolated the bands from 1152 irreducible k-points. The sums over the Fermi surface are at 300 K, without spin–orbit coupling. The plasma frequency is Drude's, unscreened. All electrons are taken to have one mean free path λ, which isn't calculated. Correlations that make electrons heavier are left out."], "caution": "Some of these results are doubtful; see the notes after them.", "values": {"plasma_frequency_eV": 1.77, "rms_fermi_velocity_1e5_m_per_s": 2.91, "resistivity_times_mean_free_path_1e-16_ohm_m2": 48.4, "lowest_plasma_frequency_eV": 0.48, "highest_plasma_frequency_eV": 2.95, "resistivity_times_mean_free_path_along_best_axis_1e-16_ohm_m2": 18.4, "resistivity_times_mean_free_path_along_worst_axis_1e-16_ohm_m2": 388}, "structure": {"cell": {"a": 11.624, "b": 4.16, "c": 11.819}, "sites": [["Ca", "4c", 0.058, 0.25, 0.1234], ["Ca", "4c", 0.2144, 0.25, 0.8017], ["Ca", "4c", 0.3814, 0.25, 0.0501], ["Rh", "4c", 0.1278, 0.25, 0.3642], ["As", "4c", 0.3061, 0.25, 0.4878], ["As", "4c", 0.483, 0.25, 0.8087]], "relaxed_in": "r²SCAN", "starting_structure": "a calculated one from the Alexandria database"}, "ground_state": {"method": "r²SCAN", "program": "dft", "energy_above_hull_meV_per_atom": 59, "magnetic_order": "none"}, "notes_on_the_results": {"notes": ["The plasma frequency is 2.95 eV along b, 0.72 along a and 0.48 along c, with a root mean square of 1.77. On their own k-mesh, these sums have 0.34 states per eV and atom at the Fermi level.", "The resistivity times λ is 18.4 × 10⁻¹⁶ Ω m² along b, 195 along a and 388 along c, with a harmonic mean of 48.4.", "Its free electrons move almost only along one direction. Such a metal often opens a gap by a Peierls distortion, which needs a larger cell or less symmetry than the relaxation allows."]}, "run_times": {"this_property": ["r²SCAN single point with band energies, 10 runs (24 atoms, 90 k-points): from 39 s (bands at 32 k-points) to 2.8 min (bands at 576 k-points) on 16 vCPUs (Intel Xeon), summing to 18 min.", "BoltzTraP2, band interpolation and Boltzmann transport, 5 runs (24 atoms, 8 bands): from 3 s (32 irreducible k-points) to 8 s (1,152 irreducible k-points) on 4 vCPUs (AMD EPYC), summing to 20 s.", "Together these used 4.7 vCPU-hours."]}}